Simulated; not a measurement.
{"formula": "Sc4CP", "space_group": "C2/c", "property": "a calculation that gave no result", "of": {"calculation": "magnetocrystalline anisotropy", "settings": {"functional": "r2SCAN", "self-consistent": false}}, "method": {"name": "magnetocrystalline anisotropy, for the crystal as relaxed in r²SCAN", "program": "dft"}, "caution": "The crystal's structure or ground state is in some doubt; see the notes after the results.", "structure": {"cell": {"a": 7.173, "b": 13.393, "c": 5.941, "beta": 124.91}, "sites": [["Sc", "8f", 0.1934, 0.1911, 0.2163], ["Sc", "8f", 0.2259, 0.0537, 0.7187], ["C", "4e", 0, 0.0645, 0.25], ["P", "4e", 0, 0.5837, 0.25]], "relaxed_in": "r²SCAN", "starting_structure": "a calculated one from the Alexandria database"}, "ground_state": {"method": "r²SCAN", "program": "dft", "energy_above_hull_meV_per_atom": 90, "magnetic_order": "ferromagnetic", "kind_of_order_is_decided_in_this_method": false}, "notes_on_the_results": {"notes": ["The anisotropy is not settled, since the spins' response to spin–orbit coupling could not be solved.", "The remaining notes are on the crystal's structure and ground state.", "The magnetic order is undecided, since the lowest states are too close to rank with confidence. DFT often gives a metal weak moments that the real one lacks, so this one's may not be real."]}, "run_times": {"this_calculation": ["r²SCAN single point with force-theorem magnetic anisotropy, stopped by an error (12 atoms, 162 k-points, spin-polarised): 70 s on 16 vCPUs (Intel Xeon)."]}}